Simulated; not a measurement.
{"formula": "Ba2B2O5", "space_group": "P2_1/c", "property": "surface energy and band edges", "of": {"face": "(0 0 1)", "termination": "half a plane of O, with BO at 0.91 Å, B at 1.14 Å, BaO2 at 1.67 Å, Ba at 1.85 Å, O at 1.93 Å, O at 4.14 Å, Ba at 4.22 Å, BaO2 at 4.40 Å, B at 4.92 Å, BO at 5.16 Å, 2 O at 6.09 Å and BO at 7.02 Å beneath it as cut"}, "method": {"name": "r²SCAN on a slab, with HSE06 for the band edges that are marked so", "program": "dft", "known_error": "In our tests on ten faces, ionisation energies were on average 0.4 eV off in HSE06 and 0.8 in r²SCAN, and up to 1.1 and 1.7 too low (MgO), and seven faces' affinities 0.3 and 0.4 eV off on average, and up to 0.9 and 1.2; the surface energy is untested."}, "notes": ["The band edges are the crystal's own, and leave out the face's states in the gap.", "The cut leaves half of one plane on each side, and a face that ends in a whole plane can have very different values.", "The cut breaks 8.6 Ba–O (2.74 to 2.81 Å) and 4.3 B–O (1.44 Å) bonds per nm², for the two new faces together.", "The slab is bare and stoichiometric. A learned potential (PET-OMat) chose its cut and starting positions, from which r²SCAN relaxed it, with its middle held. A reconstruction may have been missed.", "The remaining notes are on the crystal's structure and ground state.", "The gap in r²SCAN is typically 20 to 30% too narrow, by our tests."], "caution": "Some of these results are doubtful; see the notes after them.", "structure": {"cell": {"a": 8.467, "b": 5.517, "c": 12.229, "beta": 92.04}, "sites": [["Ba", "4e", 0.1164, 0.0337, 0.3661], ["Ba", "4e", 0.3793, 0.5761, 0.1531], ["B", "4e", 0.1604, 0.0334, 0.079], ["B", "4e", 0.3354, 0.5598, 0.4048], ["O", "4e", 0.1056, 0.6103, 0.6598], ["O", "4e", 0.1483, 0.2222, 0.5731], ["O", "4e", 0.2433, 0.6033, 0.4982], ["O", "4e", 0.3555, 0.1615, 0.8603], ["O", "4e", 0.3904, 0.7329, 0.8586]], "relaxed_in": "r²SCAN", "starting_structure": "a calculated one from the Materials Project", "slab": {"atoms": 72, "thickness_A": 24.4, "surface_cell": {"a": 5.52, "b": 8.47, "gamma": 90.0}}}, "values": {"surface_energy_J_per_m2": 0.46, "ionisation_energy_eV": 5.24, "electron_affinity_eV": 0.62, "ionisation_energy_hse06_eV": 6.04, "electron_affinity_hse06_eV": 0.3, "filled_surface_states_above_valence_top_eV": 0.49, "tensile_surface_stress_averaged_over_directions_N_per_m": -0.2, "outer_atoms_move_out_from_slab_middle_A": {"O": -1.11}}, "ground_state": {"method": "r²SCAN", "program": "dft", "energy_above_hull_meV_per_atom": 4, "magnetic_order": "none"}, "notes_on_the_results": {"notes": ["Relaxing forms new B–O bonds of 1.49 Å in place of severed ones.", "It moves O atoms by up to 1.5 Å, so the values are of a face that has rearranged, and may no longer end as it was cut.", "Another cut of this face gives 0.51 J/m²."]}, "run_times": {"this_property": ["The learned potential PET-OMat, first guess at the structure, which DFT may not use (36 atoms): 10 s on 4 vCPUs (Intel Xeon).", "The learned potential PET-OMat, screening and relaxations of candidate slabs, 4 runs: from 9 s (at most 128 atoms) to 15 min (at most 128 atoms, 13 faces) on 16 vCPUs (Intel Xeon), summing to 24 min.", "r²SCAN relaxation in a fixed cell, 7 runs (cell with vacuum): from 16 s (36 atoms, 6 k-points, 7 steps) to 4.2 min (144 atoms, 4 k-points, 15 steps) on 16 vCPUs (AMD EPYC), summing to 7.1 min.", "r²SCAN single point, 10 runs: from 12 s (36 atoms, 32 k-points) to 71 s (144 atoms, 4 k-points, cell with vacuum) on 16 vCPUs, summing to 4.4 min.", "r²SCAN single point, 3 runs (36 atoms): from 24 s (6 k-points, cell with vacuum) to 25 s (24 k-points) on 4 vCPUs (AMD EPYC), summing to 74 s.", "r²SCAN single point with band energies, 3 runs (cell with vacuum): from 65 s (72 atoms, 12 k-points, bands at 22 k-points) to 2.1 min (108 atoms, 8 k-points, bands at 18 k-points) on 16 vCPUs, summing to 4.3 min.", "r²SCAN single point with band energies, 2 runs (36 atoms, bands at 1 k-point): 11 s (12 k-points) and 14 s (18 k-points) on 4 vCPUs (AMD EPYC).", "HSE06 single point with band energies (36 atoms, 12 k-points, bands at 2 k-points): 28 s on 16 vCPUs (AMD EPYC).", "HSE06 single point, 3 runs (cell with vacuum): from 28 s (36 atoms, 6 k-points) to 52 s (72 atoms, 3 k-points) on 16 vCPUs (AMD EPYC), summing to 2.1 min.", "Together these used 11 vCPU-hours.", "These runs were for 4 cuts of its faces together."]}}